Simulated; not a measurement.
{"material": "amorphous Hf₅₁Si₃₈Al₁₁ oxide", "nominal_atomic_percent": {"Al": 3.74, "Hf": 17.32, "O": 66.04, "Si": 12.9}, "how_its_cells_were_made": "The learned potential PET-MAD-S 1.6 cooled 6 melts of about 101 atoms (starting temperature 4100 to 4500 K) at 91 to 99 K/ps, with its pressure corrected to DFT's, to 45% of their starting temperature, and then to 300 K in a few ps. VASP, in r²SCAN+rVV10 without spin, then relaxed each glass's atoms and volume at 0 K. Springs kept the hot anions from pairing. So fast a quench leaves more disorder than a real glass has, and the composition may really crystallise or unmix.", "cell": "Number 1 of 6. One cell's values scatter about the glass's.", "atoms_in_the_cell": {"Al": 4, "Hf": 17, "O": 66, "Si": 13}, "structure": {"method": "A learned potential's quench, last relaxed in r²SCAN+rVV10 by our DFT code.", "cubic_cell_side_angstrom": 10.762, "positions_angstrom": {"Al": [[7.4, 1.81, 3.99], [1.33, 8.12, 0.55], [4.69, 10.37, 0.71], [2.23, 5.07, 1.41]], "Hf": [[4.57, 0.6, 4.18], [2.84, 8.02, 3.22], [9.39, 6.39, 7.42], [0.95, 9.19, 8.31], [5.4, 4.01, 0.04], [7.43, 1.7, 0.57], [9.48, 4.08, 10.36], [1.73, 3.34, 4.01], [0.54, 1.85, 7.38], [6.25, 6.56, 6.01], [3.81, 9.27, 6.51], [5.88, 3.39, 6.06], [3.9, 7.03, 10.47], [7.68, 4.95, 2.38], [9.99, 1.83, 2.49], [2.08, 0.59, 2.07], [10.29, 10.27, 4.84]], "O": [[2.84, 10.16, 8.24], [0.39, 0.49, 9.01], [3.24, 4.44, 2.98], [7.46, 3.92, 0.29], [0.32, 6.12, 8.62], [7.69, 8.61, 2.4], [5.48, 2.2, 0.76], [5.79, 6.13, 9.99], [2.54, 4.62, 8.42], [2.87, 1.63, 3.8], [6.51, 4.97, 7.05], [6.58, 1.75, 6.92], [9.68, 8.68, 8.22], [3.76, 9.27, 4.48], [8.94, 8.82, 4.59], [1.91, 9.29, 1.83], [8.6, 0.33, 1.84], [2.75, 1.98, 8.46], [1.18, 2.61, 2.19], [3.96, 3.38, 6.54], [0.44, 9.26, 10.32], [9.6, 4.75, 1.51], [9.46, 2.31, 0.38], [2.27, 6.68, 4.67], [9.33, 6.48, 3.21], [4.59, 8.68, 0.33], [8.47, 5.72, 9.38], [6.45, 10.52, 0.89], [0.52, 0.45, 3.42], [0.09, 3.5, 8.78], [2.53, 6.91, 1.3], [1.44, 2.79, 5.93], [5.11, 0.52, 8.88], [8.92, 10.39, 10.13], [4.5, 0.28, 6.13], [9.49, 4.75, 6.36], [7.82, 3.37, 4.94], [9.59, 2.19, 6.57], [2.26, 7.81, 9.65], [7.94, 2.74, 2.5], [0.97, 8.77, 4.36], [5.21, 5.03, 4.78], [5.68, 2.26, 4.31], [10.6, 7.1, 6.04], [1.02, 4.73, 10.75], [7.39, 1.76, 9.37], [5.71, 4.68, 2.19], [3.27, 0.46, 10.67], [1.98, 8.27, 6.76], [4.05, 10.72, 2.29], [7.82, 7.35, 6.78], [4.99, 7.82, 6.87], [6.6, 0.1, 3.5], [4.45, 6.85, 3.03], [7.59, 6.4, 1.05], [0.33, 0.62, 0.95], [8.98, 1.0, 4.27], [3.66, 4.97, 0.34], [4.84, 3.44, 9.0], [0.46, 10.61, 6.6], [10.32, 3.32, 4.14], [7.14, 6.66, 4.08], [10.69, 7.21, 1.11], [7.54, 8.15, 9.75], [7.37, 10.21, 8.06], [0.98, 5.29, 2.72]], "Si": [[7.35, 6.61, 10.23], [3.55, 3.4, 8.06], [10.49, 10.73, 10.4], [6.62, 0.9, 8.26], [4.63, 5.27, 3.29], [7.34, 10.15, 2.23], [1.21, 7.59, 5.47], [3.5, 0.63, 9.07], [8.29, 7.73, 3.64], [8.36, 9.32, 8.99], [10.45, 6.03, 2.11], [9.36, 3.4, 5.52], [1.09, 4.82, 9.1]]}}, "density": {"method": "The volume that VASP's r²SCAN+rVV10 gave after the learned potential's quench.", "known_error": "It was 4% from the measured density (root mean square) in 45 oxide glasses and dense films.", "g_per_cm3": 6.08}, "thermal_conductivity": {"method": "Calculated by the harmonic theory of Allen and Feldman, in r²SCAN+rVV10 without spin, by our plane-wave PAW DFT code. That relaxed the cell's atoms again at its volume, to 0.003 eV/Å, and found its force constants by perturbation theory, at 500 eV and Γ. They were interpolated to 4×4×4 wavevectors, with the long-ranged forces of the Born charges. A mode's diffusivity sums its couplings to the others by the heat flux, and we gave that sum's delta function a Gaussian's standard deviation of 1.3 meV, which is four spacings of the lower half of the modes. The modes have Bose–Einstein statistics, and the structure is frozen at every temperature. Anharmonicity, the long free paths of sound waves, any electrons' heat and a film's interfaces are left out.", "known_error": "It usually reads low, and it failed its check on films. For about 55 bulk oxide glasses at room temperature, it gave a median 0.8 of the measured value, and 0.65 to 1.1 for eight in ten. About a quarter of those were measured as diffusivities, which we multiplied by our own heat capacities. For 19 oxide and nitride films the median was 0.8 too, but that range was 0.5 to 1.6, and it predicted the changes between one laboratory's films no better than assuming none. In–Zn and In–Ga–Zn oxides read 0.45 to 0.75, and no oxide of Hf or Zr could be checked. Other temperatures are nearly unchecked, and the cold values can be much lower still, as Si₃N₄'s was at 100 K.", "at_300_k_w_per_m_k": 0.654, "along_x_y_and_z_at_300_k_w_per_m_k": [0.732, 0.681, 0.549], "by_temperature_w_per_m_k": {"100 K": 0.321, "150 K": 0.443, "200 K": 0.535, "250 K": 0.603, "300 K": 0.654, "400 K": 0.722, "500 K": 0.763, "600 K": 0.789}}, "dielectric_response": {"method": "Perturbation theory in r²SCAN+rVV10 by our DFT code, on a shifted 2×2×2 mesh, with the ions' part from the harmonic modes at Γ. One soft mode can dominate that part in a cell.", "known_error": "These weren't themselves checked against measurements. In 356 oxide cells both constants were a median 2% above those of a method in VASP, whose static constant erred by about 25% against measured oxides. That one was 1.6 to 1.8 times too high for five of nine films with much La or Zr, and only 0.4 to 0.6 of the four highest measured constants, those of Nb₂O₅, SrTa₂O₆, LaLuO₃ and a bismuth borate.", "electronic_dielectric_constant": 3.34, "static_dielectric_constant": 10.6, "mean_born_charges_e": {"Al": 3.02, "Hf": 4.63, "O": -2.07, "Si": 3.5}}, "run_times": ["r²SCAN+rVV10 relaxation, perturbation theory with a field and Allen–Feldman sums in our DFT code (100 atoms): 760 s on 16 vCPUs (AMD EPYC)."]}